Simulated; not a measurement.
{"formula": "Ge4Se3S", "space_group": "Pmn2_1", "property": "Seebeck coefficient against doping and temperature", "of": {"carriers": "holes"}, "method": {"name": "Boltzmann equation at a constant relaxation time, on HSE06's bands with spin–orbit coupling, as our own script fitted them to its levels and r²SCAN's", "program": "The DFT code and BoltzTraP2 26.3.1", "known_error": "In our tests on 16 doped crystals with gaps under 1 eV in r²SCAN, it missed 66 measured coefficients by 20 μV/K in the median, and nine in ten by under 70. Our checks add no k-points between the lines that a note describes, so a value can occasionally be off by several times what they show, above all where many bands cross near an edge, as in a supercell."}, "notes": ["Each mass is that of one parabolic band with as many holes and the same conductivity or Seebeck coefficient. Those are of the holes alone, and count the undoped crystal's own among them.", "The values without an axis are for grains of all orientations side by side.", "While one sign of carrier conducts, the coefficient depends on how the relaxation time changes with energy, and not on its length. The second set of values has scattering in proportion to the density of states, which in doped crystals missed measurements by more, nearly always falling short, and sometimes had the wrong sign.", "Doping only moves the Fermi level in the static crystal's bands, which is crude at 10²¹ per cm³. Phonon drag and polarons are left out, and whether the crystal can be so doped or so heated isn't calculated."], "caution": "Some of these results are doubtful; see the notes after them.", "structure": {"cell": {"a": 11.241, "b": 5.733, "c": 5.728}, "sites": [["Ge", "2a", 0, 0.2075, 0], ["Ge", "2a", 0, 0.7789, 0.5245], ["Ge", "4b", 0.2488, 0.7232, 0.0049], ["Se", "2a", 0, 0.2253, 0.4562], ["Se", "4b", 0.2499, 0.2704, 0.9542], ["S", "2a", 0, 0.7882, 0.9498]], "relaxed_in": "r²SCAN", "starting_structure": "a calculated one from the Alexandria database"}, "values": {"net_doping_per_cm3": [1e+18, 1e+19, 1e+20, 1e+21], "seebeck_coefficient_microvolt_per_K": {"300 K": [530, 335, 156, 55], "600 K": [630, 432, 241, 100], "900 K": [665, 495, 301, 136]}, "seebeck_coefficient_with_scattering_by_density_of_states_microvolt_per_K": {"300 K": [457, 265, 108, 11], "600 K": [562, 366, 180, 39], "900 K": [585, 422, 229, 70]}, "seebeck_coefficient_by_axis_microvolt_per_K": {"a": {"300 K": [528, 333, 154, 58], "600 K": [631, 433, 243, 106], "900 K": [680, 500, 306, 144]}, "b": {"300 K": [532, 337, 155, 35], "600 K": [617, 420, 226, 69], "900 K": [640, 469, 274, 103]}, "c": {"300 K": [null, null, null, 89], "600 K": [null, null, null, 132], "900 K": [null, null, 352, 162]}}, "conductivity_over_relaxation_time_1e18_per_ohm_m_s": {"300 K": [0.073, 0.73, 7.2, 60], "600 K": [0.068, 0.68, 6.7, 58], "900 K": [0.065, 0.63, 6.2, 55]}, "conductivity_over_relaxation_time_by_axis_1e18_per_ohm_m_s": {"a": {"300 K": [0.14, 1.4, 13, 110], "600 K": [0.13, 1.3, 12, 110], "900 K": [0.12, 1.2, 12, 110]}, "b": {"300 K": [0.072, 0.72, 7.2, 48], "600 K": [0.065, 0.65, 6.3, 44], "900 K": [0.056, 0.54, 5.3, 39]}, "c": {"300 K": [null, null, null, 19], "600 K": [null, null, null, 19], "900 K": [null, null, 1.5, 18]}}, "undoped_seebeck_coefficient_microvolt_per_K": {"600 K": null, "900 K": null}, "undoped_seebeck_coefficient_with_scattering_by_density_of_states_microvolt_per_K": {"600 K": null, "900 K": null}, "undoped_seebeck_coefficient_by_axis_microvolt_per_K": {"a": {"600 K": 381, "900 K": 262}, "b": {"600 K": 219, "900 K": 42}, "c": {"600 K": null, "900 K": -478}}, "undoped_conductivity_over_relaxation_time_1e18_per_ohm_m_s": {"600 K": 0.00021, "900 K": 0.016}, "undoped_conductivity_over_relaxation_time_by_axis_1e18_per_ohm_m_s": {"a": {"600 K": 0.00032, "900 K": 0.025}, "b": {"600 K": 0.00018, "900 K": 0.014}, "c": {"600 K": null, "900 K": 0.0098}}, "undoped_carriers_of_each_sign_per_cm3": {"600 K": 1700000000000000.0, "900 K": 1.3e+17}, "fermi_level_below_the_valence_band_top_eV": {"300 K": [-0.09, -0.03, 0.05, 0.24], "600 K": [-0.24, -0.12, 0.01, 0.22], "900 K": [-0.42, -0.24, -0.05, 0.2]}, "conductivity_mass_in_electron_masses": {"300 K": [0.38, 0.39, 0.39, 0.47], "600 K": [0.41, 0.41, 0.42, 0.48], "900 K": [0.45, 0.45, 0.46, 0.51]}, "seebeck_mass_in_electron_masses": {"300 K": [1.3, 1.3, 1.4, 1.9], "600 K": [1.4, 1.4, 1.5, 1.8], "900 K": [1.6, 1.6, 1.6, 1.8]}, "highest_power_factor_over_relaxation_time_1e10_W_per_m_K2_s": {"300 K": 18, "600 K": 58, "900 K": 100}, "doping_at_that_power_factor_per_cm3": {"300 K": 1e+21, "600 K": 1e+21, "900 K": 1e+21}, "seebeck_coefficient_at_that_power_factor_microvolt_per_K": {"300 K": 55, "600 K": 100, "900 K": 136}, "with_a_coefficient_of_at_least_100_microvolt_per_K": {"highest_power_factor_over_relaxation_time_1e10_W_per_m_K2_s": {"300 K": 18}, "doping_at_that_power_factor_per_cm3": {"300 K": 1e+20}, "seebeck_coefficient_at_that_power_factor_microvolt_per_K": {"300 K": 140}}, "gap_of_these_bands_eV": 1.12}, "ground_state": {"method": "r²SCAN", "program": "dft", "energy_above_hull_meV_per_atom": 94, "magnetic_order": "none"}, "notes_on_the_results": {"notes": ["The bands are r²SCAN's, corrected by a fit to HSE06's own levels at 35 k-points. Near the edges the fit misses a point that is left out of it by about 3 meV, on average.", "The bands have a gap of 1.12 eV, against a gap of 0.92 eV in r²SCAN with spin–orbit coupling.", "Within 0.3 eV of their top, the valence bands have maxima at a point near k = (0, 0.5, 0.32) (2 valleys), at a point near k = (0.17, 0.43, 0) (4 valleys, with one spin, 0.04 eV lower), at the zone-boundary point k = (0, 0.5, 0.5) (one valley, with one spin, 0.04 eV lower), at a point near k = (0, 0.5, 0.47) (2 valleys, 0.13 eV lower) and further off at other points. Here k is in the reciprocal axes of the conventional cell. Valleys with a barrier of under 15 meV between them count as one. Where the coupling parts the spins, a valley that is named for a point may lie beside it. Where two bands cross, the interpolation can make the crossing look like a valley.", "The sums count the calculated bands' states within 1.2 eV of the band edges, with BoltzTraP2's limit on the Fermi function's argument (fd._FD_XMAX) set to 60. For the second set, our script finds the mean squared velocity at each energy in bins of 0.005 meV, on up to eight randomly shifted k-meshes.", "BoltzTraP2 interpolated the bands from 2,280 k-points that symmetry leaves distinct, and misses further points near the edges by about 2 meV. The crystal's lattice planes lie up to 11.2 Å apart, so each k-point near a band edge was put on a line of 16 across the zone, at right angles to those planes. As a check, the sums were repeated with lines of half as many, and with a Fourier series that is smoother from one line to the next, each time with other random shifts. That changes the given tables of Seebeck coefficients and conductivities by 5% or less, with a coefficient's size taken as at least 86 μV/K and at most 500. Any that it changes by over 5%, or doesn't give, is null, as is an axis's coefficient wherever its conductivity is. So is any mass or power factor that rests on one, or itself changes by over 10%, or whose best doping isn't settled.", "The undoped crystal's own electrons and holes change the coefficient by 10 μV/K or more up to 10¹⁸ per cm³ at 900 K, and the second set's often at heavier doping and lower temperature too. Those values hang on the gap, and on giving electrons and holes the same relaxation time.", "The undoped values hang on the gap, and the coefficient above all on the assumption that electrons and holes have the same relaxation time. At 600 K they hold only for a perfect crystal, since a real one's defects can outnumber so few carriers. At 300 K so few carriers cross the gap that they aren't given.", "The highest power factor is sought among the dopings of 10¹⁷ to 10²¹ per cm³ that give the coefficient the carriers' own sign, and leave the Fermi level within 0.5 eV of the gap. At 300, 600 and 900 K it is still rising at one of those limits. At 300 K its coefficient is under 100 μV/K in size, so the carriers' own conduction of heat would leave a poor thermoelectric.", "The remaining notes are on the crystal's structure and ground state.", "At its size, the gap in r²SCAN is typically 20 to 40% too narrow, by our tests, and can be under half the real one."]}, "run_times": {"this_property": ["r²SCAN+SOC single point with band energies, 41 runs (16 atoms, 24 k-points): from 35 s (bands at 5 k-points) to 5.4 min (bands at 65 k-points) on 16 vCPUs, summing to 91 min.", "Gaussian-process model of a hybrid's correction to the bands, 3 runs: 7 to 11 s each on 4 vCPUs (Intel Xeon), summing to 25 s.", "HSE06+SOC single point with band energies, 3 runs (16 atoms, 8 k-points, light settings): from 3.1 min (bands at 9 k-points) to 4.8 min (bands at 12 k-points) on 32 vCPUs (AMD EPYC), summing to 12 min.", "BoltzTraP2, band interpolation and Boltzmann transport, 3 runs (16 atoms, 40 bands): from 65 s (2,280 irreducible k-points) to 1.7 min (1,558 irreducible k-points) on 4 vCPUs, summing to 4.3 min.", "BoltzTraP2, band interpolation and search for valleys (16 atoms, 40 bands, 601 irreducible k-points): 23 s on 4 vCPUs (Intel Xeon).", "Together these used 31 vCPU-hours."]}}